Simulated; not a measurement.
{"formula": "BaLu2CuO5", "space_group": "Pnma", "property": "magnetic ground state among collinear orders", "method": {"name": "r²SCAN", "program": "dft", "known_error": "On insulators without a U in our tests, it told rightly whether a magnet has a net moment or is an antiferromagnet in 124 of 135, missed measured ordered moments by 0.4 μB on average, and gave an order to 9 of 22 that really have none. Its competing phases and elements may have used any of our builds. Put on one zero, their energies agreed within 0.13 meV per atom in nine of ten, but about one magnetic run in fifty ended in another state."}, "notes": ["The moments are spins alone, and a site's is that within a sphere whose radius is about 0.4 of its atom's shortest bond.", "A label such as O2 counts that element's sites, in the structure's order.", "r²SCAN binds monovalent Cu in oxides too weakly against divalent Cu and the metal, by about 0.1 eV for each Cu atom in our test against measurement. So it makes Cu₂O unstable against CuO and Cu, though the real one is stable."], "caution": "Some of these results are doubtful; see the notes after them.", "structure": {"cell": {"a": 11.992, "b": 5.592, "c": 7.044}, "sites": [["Ba", "4c", 0.0958, 0.25, 0.0706], ["Lu", "4c", 0.212, 0.25, 0.6162], ["Lu", "4c", 0.4259, 0.25, 0.898], ["Cu", "4c", 0.3394, 0.25, 0.2843], ["O", "4c", 0.3984, 0.25, 0.5861], ["O", "8d", 0.0677, 0.5044, 0.6623], ["O", "8d", 0.2279, 0.0027, 0.3591]], "relaxed_in": "r²SCAN", "starting_structure": "a measured one from the Crystallography Open Database"}, "values": {"magnetic_order": "antiferromagnetic", "kind_of_order_is_decided_in_this_method": true, "net_moment_μB_per_formula_unit": 0.0, "site_moments_μB": {"Cu": [0.62, -0.62], "O2": [0.08, -0.08], "O3": [0.09, -0.09]}, "list_of_orders": [{"order": "the ground state's order (spins opposed in half of the Cu–Cu pairs at 4.98 Å, half at 5.65 Å, none at 6.02 Å and all at 7.04 Å)", "energy_meV_per_magnetic_atom": -12.5}, {"order": "spins opposed in half of the Cu–Cu pairs at 4.98 Å, half at 5.65 Å, none at 6.02 Å and none at 7.04 Å", "energy_meV_per_magnetic_atom": -12.4}, {"order": "spins opposed in half of the Cu–Cu pairs at 4.98 Å, half at 5.65 Å, half at 6.02 Å and all at 7.04 Å", "energy_meV_per_magnetic_atom": -8.9}, {"order": "spins opposed in half of the Cu–Cu pairs at 4.98 Å, half at 5.65 Å, half at 6.02 Å and none at 7.04 Å", "energy_meV_per_magnetic_atom": -8.9}, {"order": "spins opposed in all of the Cu–Cu pairs at 4.98 Å, none at 5.65 Å, all at 6.02 Å and none at 7.04 Å", "energy_meV_per_magnetic_atom": -6.6}, {"order": "parallel spins", "energy_meV_per_magnetic_atom": 0}]}, "ground_state": {"method": "r²SCAN", "program": "dft", "energy_above_hull_meV_per_atom": 1}, "notes_on_the_results": {"notes": ["By their coarse meshes of k-points, the list's energies can be several meV off.", "Spins are opposed in half of the Cu–Cu pairs at 4.98 Å and in all at 5.59 Å. The spins form alternating (011) layers, 4.4 Å apart.", "This is the lowest state found from 14 collinear starts. The list's distances and energies, per Cu, are from rougher runs with fewer k-points, on the structure relaxed from parallel spins. With the full k-points, and relaxed only where that promised a gain, this state lies 12.5 meV per Cu below parallel spins. Relaxing this order promised next to no gain, so its structure is the one to which the parallel start relaxed. The list leaves out further states, from −8.5 up.", "Without a U, the gap in r²SCAN of a compound with moments on an open d shell can be several times too narrow."]}}